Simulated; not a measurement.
{"formula": "Cu5Zn", "space_group": "P-62m", "property": "optical response and colour of a metal", "method": {"name": "r²SCAN", "program": "dft", "known_error": "In our tests on 21 metals, its reflectance near 633 nm missed the measured one by 4 percentage points in the median, but by 19 to 28 in copper, TiN and AuAl₂, and in an earlier test by 38 in VN."}, "notes": ["The spectrum is that of independent particles, without local fields or spin–orbit coupling. The free electrons' damping isn't calculated, but taken as 0.1 eV. The transitions between bands are smeared by 0.1 eV, and their lifetimes, which would smooth peaks and dips, are left out.", "A reflectance is a flat surface's at normal incidence, and the colour is that of its mirror reflection in daylight. They and ε are means over polarisations. The film is free-standing and has that mean ε, and the sunlight is AM1.5G. The sphere is far smaller than the wavelength, and a value for a range is a mean over photon energy.", "r²SCAN puts the filled d bands of Cu too high, so any transitions from them begin too low, in a true metal by some tenths of an eV.", "The lowest plasmon is taken as the first energy at which ε₁ rises through zero with an ε₂ under 2, or under 5 if that zero is sharp. The strongest peak of energy loss can lie far higher. Over 8 eV ε₁ often grazes zero, so the plasmon can be many eV wide, and another zero could have counted. Its energy hasn't been tested against measurement."], "structure": {"cell": {"a": 4.417, "c": 4.169}, "sites": [["Cu", "2c", "1/3", "2/3", 0], ["Cu", "3g", 0.3365, 0, 0.5], ["Zn", "1a", 0, 0, 0]], "relaxed_in": "r²SCAN", "starting_structure": "a calculated one from the Alexandria database"}, "values": {"unscreened_plasma_energy_of_free_electrons_eV": 8.66, "least_unscreened_plasma_energy_over_polarisations_eV": 8.49, "polarisation_of_plasmon_and_onset": "none, as they are those of the mean ε", "lowest_plasmon_eV": 12.92, "interband_onset_eV": null, "reflectance_percent": {"450 nm": 66, "550 nm": 74, "633 nm": 81, "650 nm": 83}, "permittivity_at_633_nm": {"ε1": -18, "ε2": 10}, "interband_ε2": {"0.5 eV": 29, "0.75 eV": 8.7, "1 eV": 6.7, "1.25 eV": 10, "1.5 eV": 20, "2 eV": 9.4, "3 eV": 6.1, "5 eV": 6.7}, "plasmonic_quality_−ε1/ε2_at_633_nm": 1.7, "colour_CIELAB": {"L*": 89, "a*": 1, "b*": 7, "C*": 7}, "sunlight_absorbed_by_an_opaque_piece_percent": 20, "daylight_through_a_10_nm_film_percent": 33, "width_of_hyperbolic_range_eV": 0.0, "absorption_of_a_small_sphere_in_water_um2_per_um3": {"400 to 700 nm": 22, "700 to 1350 nm": 2.4}, "mean_interband_ε2_from_800_to_2500_nm": 12}, "ground_state": {"method": "r²SCAN", "program": "dft", "energy_above_hull_meV_per_atom": 3, "magnetic_order": "none"}, "notes_on_the_results": {"notes": ["The free electrons' plasma energy is 8.66 eV (8.5 across c and 9.0 along c). With the transitions between bands, the lowest plasmon lies at 12.92 eV, where the mean ε₁ rises through zero and ε₂, with the free electrons' part, is 1.4.", "Up to 8 eV, the mean ε₂ of the transitions between bands has local peaks of 22 at 1.6 eV and 6.7 at 4.9 eV. It is already over 1 at 0.3 eV, the lowest energy that is looked at, so no onset is given. A clear window, in which it stays under 1 just above the plasmon, is looked for only where the plasmon lies under 5 eV.", "At 633 nm, depending on the polarisation, it reflects 80% across c and 83% along c, a contrast of 3 points.", "Between 0.5 and 5 eV, a small sphere of it in water absorbs with its most prominent peak at 4.12 eV, where its cross-section for each volume is 77 μm² per μm³ and ε is −1.9 + 4.7i for the polarisation that absorbs most. The sphere's plasmon needs ε₁ near −3.5 and a small ε₂."]}, "run_times": {"this_property": ["r²SCAN single point with independent-particle optics (6 atoms, 1,100 k-points, 80 bands, k·p interpolation between the k-points): 71 s on 4 vCPUs (Intel Xeon)."]}}